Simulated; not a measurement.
{"molecule": "Zr(OEt)2", "what": "The cross section and rate for the ionisation of diethoxozirconium by electrons, with its polarisability, in the gas", "formula": "C4H10O2Zr", "ligands": {"OEt": "ethoxo"}, "about": "Each species is calculated as one molecule in vacuum, in its lowest form found. Molecules are chosen to fill series, and some have never been made.", "series": ["The ions of M(OEt)2, in the gas", "The ions of ZrX2, in the gas", "The ions of ZrCl₂₋ₙ(OEt)ₙ, in the gas", "The ions of Zr(OEt)ₙ, in the gas"], "method": {"structure": "The lowest form found of the neutral, a singlet, from starts that the learned potential OrbMol-v2 proposed. It was relaxed in ωB97X-D3(BJ), in PySCF.", "cross_section": "The binary-encounter-Bethe (BEB) model of Kim and Rudd (Phys. Rev. A 50, 3954), a formula with no fitted constant, on the binding and kinetic energies of Hartree–Fock orbitals from PySCF 2.15.1. Those are in def2-TZVP. The level with the largest share (95%) of the orbital that ωB97X-D3(BJ)'s ion lacks is moved to ωB97M-V's vertical ionisation energy, as is any that lies above that, and the others keep Hartree–Fock's energies, which are often too deep. The rates depend strongly on those levels, so they're rougher than the peak. It's the total over all the ions that a collision gives, but leaves out excitation followed by autoionisation. Orbitals of like energies are listed together. Atoms beyond Ne have that basis uncontracted, and SBKJC core potentials, after Huo and Kim (Chem. Phys. Lett. 319, 576). Ionisation from those cores is left out.", "on_G₀W₀'s_levels": "The same sum, on ωB97X-D3(BJ)'s orbitals in that basis, with their binding energies from PySCF's G₀W₀ (density-fitted, by analytic continuation), and with no level moved. Each estimates a band of the photoelectron spectrum, without spin–orbit coupling, though beyond about 20 eV a real band often breaks up into satellites. Levels that DFT puts deeper than 40 eV only keep DFT's energies, and are marked so. A level's make-up is Löwdin's, in the free atoms' orbitals. Each spin has levels of its own, which only roughly stand for the ion's multiplets.", "dipole_and_polarisability": "ωB97M-V without its VV10 term, in PySCF, with all electrons in x2c-TZVPPall and diffuse functions. The polarisability is the electronic part alone, from the dipole in small static fields."}, "checks_against_measurements": ["On 1 measured peak cross section of a transition metal's compound, BEB on Hartree–Fock's levels is off by 0.30 Å² (2.0%), but that is too few to judge. BEB on G₀W₀'s levels is off by 9.7%.", "The rates, and the cross sections away from the peak, aren't checked.", "On 23 measured first photoelectron bands of transition metals' compounds (mostly closed shells), G₀W₀ is off by a mean of 0.25 eV (2.6%) and at most 0.7 eV, which passes the limit of 5% that was set beforehand. Their deeper levels aren't checked.", "On 16 measured polarisabilities (of hydrides, halides, three metallocenes and OsO4), ωB97M-V is off by a mean of 0.31 Å³ (3.6%), which passes the limit of 6% that was set beforehand, as do its trends. It had no case like this one, so this counts as unchecked."], "doubts": ["Some of these results are doubtful; see the notes after them."], "vertical_ionisation_energy_eV": {"ωB97M-V": 5.86, "PBE0-D3(BJ)": 5.76, "r²SCAN-D4": 5.72, "B2GP-PLYP-D3(BJ)": 5.76, "CCSD(T)": 5.91}, "Hartree–Fock_orbitals_[binding_eV,kinetic_eV,electrons]": [[6.7, 21.3, 2, "moved to the ionisation energy"], [12.0, 49.4, 4], [12.1, 45.2, 2], [12.2, 50.8, 2], [14.4, 34.5, 6], [14.7, 30.8, 2], [16.0, 45.0, 4], [16.9, 41.4, 2], [17.5, 29.5, 4], [17.6, 41.9, 2], [22.6, 40.5, 4], [27.3, 40.5, 4], [34.8, 68.0, 2], [35.5, 69.6, 2], [40.6, 42.1, 2], [41.9, 42.0, 4], [68.5, 27.7, 2], [306.2, 436.0, 8], [558.9, 794.4, 4]], "BEB_cross_section_Å²": {"8 eV": 1.32, "10 eV": 2.35, "12 eV": 3.13, "15 eV": 4.82, "20 eV": 8.43, "30 eV": 13.8, "50 eV": 18.1, "70 eV": 19.1, "100 eV": 18.6, "200 eV": 14.9, "500 eV": 8.8, "1000 eV": 5.36}, "its_peak": {"eV": 74, "Å²": 19.1}, "BEB_rate_coefficient_for_Maxwellian_electrons_m³_per_s": {"kT = 2 eV": {"value": 2.8e-15, "with_the_methods'_highest_and_lowest_ionisation_energies": [2.7e-15, 3.1e-15]}, "kT = 3 eV": {"value": 1.1e-14, "with_the_methods'_highest_and_lowest_ionisation_energies": [1.1e-14, 1.2e-14]}, "kT = 5 eV": {"value": 4.1e-14, "with_the_methods'_highest_and_lowest_ionisation_energies": [4e-14, 4.3e-14]}, "kT = 10 eV": {"value": 1.6e-13, "with_the_methods'_highest_and_lowest_ionisation_energies": [1.5e-13, 1.6e-13]}}, "on_G₀W₀'s_levels": {"G₀W₀_levels_[binding_eV,kinetic_eV,electrons,make-up]": [[5.9, 21.2, 2, "52% Zr 5s, 40% Zr 4d"], [10.7, 52.5, 4, "62% O 2p"], [11.0, 50.6, 4, "54% O 2p, 20% C 2p"], [13.4, 34.5, 6, "46% C 2p, 34% H 1s"], [13.9, 31.4, 2, "50% C 2p, 37% H 1s"], [14.5, 43.9, 4, "51% C 2p, 32% O 2p"], [15.5, 42.9, 2, "41% C 2p, 33% O 2p"], [16.1, 43.0, 2, "38% O 2p, 35% C 2p"], [16.2, 28.7, 4, "57% C 2p, 24% H 1s"], [20.2, 42.2, 2, "31% H 1s, 31% C 2s"], [20.4, 41.7, 2, "31% C 2s, 30% H 1s"], [23.9, 42.1, 4, "50% C 2s, 26% H 1s"], [29.9, 69.7, 4, "58% O 2s"], [36.7, 41.3, 4, "98% Zr 4p"], [37.1, 41.2, 2, "88% Zr 4p"], [60.6, 27.8, 2, "98% Zr 4s", "DFT's"], [280.2, 435.5, 8, "99% C 1s", "DFT's"], [522.8, 793.8, 4, "100% O 1s", "DFT's"]], "BEB_cross_section_Å²": {"8 eV": 1.26, "10 eV": 2.28, "12 eV": 3.43, "15 eV": 5.62, "20 eV": 9.98, "30 eV": 16.0, "50 eV": 20.7, "70 eV": 21.6, "100 eV": 20.9, "200 eV": 16.6, "500 eV": 9.75, "1000 eV": 5.92}, "its_peak": {"eV": 72, "Å²": 21.6}, "BEB_rate_coefficient_for_Maxwellian_electrons_m³_per_s": {"kT = 2 eV": 2.9e-15, "kT = 3 eV": 1.2e-14, "kT = 5 eV": 4.6e-14, "kT = 10 eV": 1.8e-13}, "agreement": "Its first level, at 5.90 eV, is 1% above ωB97M-V's vertical ionisation energy without its spin–orbit shift. Its peak is 13% above that on Hartree–Fock's levels, and its rate at kT = 3 eV is 7% above theirs."}, "in_ωB97M-V": {"dipole_moment_D": 2.09, "mean_polarisability_Å³": 22.0}, "atoms_in_ωB97X-D3(BJ)_Å": "Zr 0.000 0.000 0.000; C 1.632 -0.510 -3.427; C 1.696 -1.547 -2.317; O 1.031 -1.105 -1.157; H 0.586 -0.298 -3.700; H 2.103 0.433 -3.105; H 2.158 -0.869 -4.326; H 2.746 -1.766 -2.055; H 1.235 -2.494 -2.647; C -0.946 2.567 -2.692; C -1.201 2.782 -1.209; O -0.810 1.663 -0.449; H -1.508 1.693 -3.059; H -1.259 3.449 -3.273; H 0.126 2.392 -2.881; H -2.273 2.971 -1.025; H -0.645 3.664 -0.846", "notes_on_the_results": {"doubts": ["The methods disagree on the spin of Zr(OEt)2: the triplet is lower in r²SCAN-D4, by up to 0.03 eV. The relaxed Zr(OEt)2 is taken as the singlet in every method.", "In ωB97M-V, Zr(OEt)2 is a mixture of spins (⟨S²⟩ is 0.48, against 0.00 for a pure singlet), and no energy is corrected for that."]}, "run_times": ["ωB97X-D3(BJ) relaxations of a neutral species, with its vibrations, and its single points in four functionals and with spin–orbit coupling, and its ions at that structure, its Hartree–Fock orbitals and its dipole in small fields, in PySCF (17 atoms): 1,505 s on 8 vCPUs (AMD EPYC).", "ωB97X-D3(BJ) single points of a neutral and its cation, with the neutral's Hartree–Fock orbitals and G0W0 levels, in PySCF (17 atoms): 297 s on 8 vCPUs (Intel Xeon)."]}